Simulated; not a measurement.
{"formula": "SrGa4S7", "space_group": "Pmn2_1", "property": "lattice thermal conductivity", "of": {"temperature_K": 300}, "method": {"name": "the phonons' Boltzmann equation with three-phonon, four-phonon and isotope scattering, and wave-like tunnelling between branches, on forces from r²SCAN", "program": "The DFT code, phono3py 4.13 and FourPhonon 1.3, with our own scripts for the force constants", "known_error": "In our test of r²SCAN near 300 K on 44 crystals that are bonded in three dimensions, it lay typically 13% above single crystals' measured values and 50% above polycrystals', and one in ten was off by a factor of 2."}, "notes": ["The crystal is taken as perfectly ordered, and any mixing of its elements on one kind of site, as in a solid solution, would usually lower the conductivity, and greatly if their masses differ widely.", "The conductivity is a mean over directions, for the perfect lattice as it is at 0 K, whether or not that survives to this temperature.", "The force constants were fitted to the forces in 70 randomly displaced supercells, with Born charges found by perturbation theory with r²SCAN.", "The strongest bonds set the cubic forces' share, which says little of a loosely held atom.", "The carriers' medians are weighted by the heat that each mode carries, and that of the free path needn't be the product of the other two. These medians follow whichever modes still carry the heat, so more scattering can raise them.", "Branches are counted from the lowest at each wavevector.", "The phonons' mesh has 243 wavevectors, and a listed mode's share of the heat is that of all its equivalent wavevectors together. The modes nearest Γ also stand for the longer waves that the mesh misses, so their shares, and those of the lowest frequencies, depend on the mesh.", "Tunnelling between branches is in the conductivity, and is left out of the shares of the heat and of the medians.", "An element's sites are numbered in the order in which the structure lists them.", "Wavevectors q are in the reciprocal axes of the conventional cell.", "The remaining notes are on the crystal's structure and ground state.", "The gap in r²SCAN is typically 20 to 30% too narrow, by our tests."], "values": {"conductivity_W_per_m_K": 1.0, "conductivity_by_axis_W_per_m_K": {"a": 0.72, "b": 1.3, "c": 1.1}, "isotopically_pure_conductivity_W_per_m_K": 1.0, "conductivity_in_100_nm_grains_W_per_m_K": 0.82, "conductivity_by_axis_within_one_100_nm_grain_W_per_m_K": {"a": 0.61, "b": 0.96, "c": 0.89}, "frequency_below_which_heat_is_carried_in_100_nm_grains_cm-1": {"50%": 35, "90%": 155}, "percent_of_heat_by_the_lowest_three_branches_in_100_nm_grains": 57, "lattice_thermal_diffusivity_mm2_per_s": 0.64, "isochoric_heat_capacity_MJ_per_m3_K": 1.6, "heat_carriers": {"median_free_path_nm": 20, "median_speed_km_per_s": 1.6, "median_lifetime_ps": 11, "percent_of_heat_capacity_that_carries_half_the_heat": 0.59}, "frequency_below_which_heat_is_carried_cm-1": {"50%": 30, "90%": 122}, "percent_of_heat_by_frequency_cm-1": {"0 to 50": 73, "50 to 100": 14, "100 to 150": 5, "150 to 200": 1, "200 to 250": 1, "250 to 300": 2, "over 300": 4}, "percent_of_heat_by_branch": {"1": 23, "2": 28, "3": 16, "4": 4, "5": 4, "6": 1, "7 to 72": 25}, "modes_that_carry_the_most_heat": [{"branch": 2, "at": "q = (1/3, 1/9, 1/9)", "equivalent_wavevectors": 8, "frequency_cm-1": 24, "speed_km_per_s": 2.1, "lifetime_ps": 20, "percent_of_heat": 4.0}, {"branch": 3, "at": "q = (0, 1/9, 1/9)", "equivalent_wavevectors": 4, "frequency_cm-1": 30, "speed_km_per_s": 3.3, "lifetime_ps": 17, "percent_of_heat": 3.9}, {"branch": 3, "at": "q = (0, 1/9, 0)", "equivalent_wavevectors": 2, "frequency_cm-1": 24, "speed_km_per_s": 3.9, "lifetime_ps": 22, "percent_of_heat": 3.8}, {"branch": 1, "at": "q = (1/3, 0, 0)", "equivalent_wavevectors": 2, "frequency_cm-1": 11, "speed_km_per_s": 1.8, "lifetime_ps": 62, "percent_of_heat": 3.2}, {"branch": 2, "at": "q = (1/3, 1/9, 0)", "equivalent_wavevectors": 4, "frequency_cm-1": 21, "speed_km_per_s": 2.0, "lifetime_ps": 31, "percent_of_heat": 3.2}, {"branch": 2, "at": "q = (0, 1/9, 1/9)", "equivalent_wavevectors": 4, "frequency_cm-1": 23, "speed_km_per_s": 2.5, "lifetime_ps": 22, "percent_of_heat": 3.1}, {"branch": 3, "at": "q = (0, 0, 1/9)", "equivalent_wavevectors": 2, "frequency_cm-1": 23, "speed_km_per_s": 3.4, "lifetime_ps": 21, "percent_of_heat": 3.0}, {"branch": 2, "at": "q = (0, 1/9, 0)", "equivalent_wavevectors": 2, "frequency_cm-1": 12, "speed_km_per_s": 2.1, "lifetime_ps": 58, "percent_of_heat": 3.0}], "heat_capacity_weighted_anharmonic_linewidth_percent_of_frequency": 2.9, "cubic_forces_at_classical_thermal_displacements_percent_of_harmonic": 18, "four_phonon_percent_of_heat_carrying_phonons_scattering": 15, "tunnelling_percent_of_conductivity": 18}, "structure": {"cell": {"a": 14.914, "b": 6.259, "c": 5.973}, "sites": [["Sr", "2a", 0, 0.1143, 0], ["Ga", "4b", 0.1202, 0.6623, 0.3184], ["Ga", "4b", 0.2485, 0.179, 0.3318], ["S", "2a", 0, 0.8493, 0.4411], ["S", "4b", 0.1141, 0.3153, 0.4182], ["S", "4b", 0.1168, 0.7036, 0.9401], ["S", "4b", 0.2484, 0.1774, 0.941]], "relaxed_in": "r²SCAN", "starting_structure": "a calculated one from the Alexandria database"}, "ground_state": {"method": "r²SCAN", "program": "dft", "energy_above_hull_meV_per_atom": 37, "magnetic_order": "none"}, "notes_on_the_results": {"notes": ["The conductivity would be 17% higher without four-phonon scattering, and unchanged in the relaxation-time approximation.", "Our own correction for the longest sound waves, which phono3py's mesh samples poorly, gives 13% of the conductivity.", "The grains' walls are taken to scatter every phonon. The conductivity in grains includes 0.19 W/(m K) of tunnelling, which was calculated again with the walls' scattering added to the modes' widths. The values by axis within one grain include tunnelling.", "Tunnelling isn't calculated again for the mean values without four-phonon scattering and with one isotope of each element, but is held at 0.19 W/(m K).", "By the fitted force constants, the lowest optical mode at Γ is 35 cm⁻¹, moving the atoms mostly along c, with 54% of its kinetic energy on Ga (33% on Ga2 and 21% on Ga1) and 38% on S (14% on S2 and 13% on S4); and the lowest mode of the waves that double the cell, at q = (1/2, 0, 0), is 17 cm⁻¹, with 43% of its kinetic energy on Ga (23% on Ga2 and 19% on Ga1), 37% on S (11% on S3 and 11% on S2) and 20% on Sr. Under 40 cm⁻¹ the fit can be off by tens of cm⁻¹, and can hide a weak instability. A mode can be low because its atoms are heavy, so these shares needn't show which atom is held most loosely.", "A separate calculation of its harmonic spectrum, by frozen waves, found no imaginary mode at its own wavevectors."]}, "run_times": {"this_property": ["Drawing of randomly displaced supercells: 3 s on 4 vCPUs (AMD EPYC).", "r²SCAN single point, 74 runs: from 7 s (72 atoms, 3 k-points) to 68 s (120 atoms, 4 k-points) on 16 vCPUs, summing to 25 min.", "r²SCAN DFPT permittivity and Born charges with their ground state (24 atoms, 18 k-points, further k-points of its own for the field's response): 53 s on 16 vCPUs (Intel Xeon).", "phono3py and FourPhonon, phonon Boltzmann transport with three-phonon scattering and randomly sampled four-phonon processes, after a fit of force constants to given forces (24 atoms, 243 three-phonon q-points): 7.3 min on 16 vCPUs (AMD EPYC).", "Together these used 9.0 vCPU-hours."]}}